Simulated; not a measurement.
{"property": "binding energies and charge levels of a defect pair", "host": "zinc-blende InP", "formula": "InP", "space_group": "F-43m", "defect": "O on a site of P next to O on a site of P", "symbol": "O_P–O_P", "method": "The defects' values and the gaps are calculated by DFT, and not measured. The main ones are the hybrid HSE06's, with r²SCAN's beside them where those were obtained. The program is the DFT code, a plane-wave PAW code, at 420 eV, with one mean-value k-point in each supercell. In every functional the cell is held at r²SCAN's lattice, and the host's sites and the distances between them are r²SCAN's. At each charge r²SCAN relaxed many starts in the small cell (sites, bonds made or broken, spins and random moves), and the best of those in the main cell. HSE06 then relaxed the best few at the charges that might be stable, with further starts where a carrier might settle on one atom. In the main cell the lowest states' energies add r²SCAN's change from that k-point to a 2×2×2 mesh. Charged cells have Kumagai and Oba's correction (Phys. Rev. B 89, 195205), by our own code, with the static permittivity. Band edges are the perfect crystal's in the same functional, a hybrid's from a coarse mesh plus r²SCAN's change to a fine one, and they aren't shifted to the measured gap. As a check of the size, r²SCAN's lowest structures were relaxed again in the large cell. There is no spin–orbit coupling, dispersion term or vibrational energy. Each run's spin is collinear and fixed. Open shells with no net spin were tried only on dangling bonds in a covalent crystal, or where some moments had turned over by themselves. Holes on separate anions were mostly tried only with parallel spins, so their net spin is undecided.", "known_error": "Against 60 measured levels of pairs, most of them in Si and none a deep one in an oxide, this method's HSE06 missed by 0.09 eV on average and by at most 0.42, so close levels or spins may be in the wrong order, and 14 of the 60 came out metastable or at or beyond a band's edge. Against 18 measured binding energies HSE06 missed by 0.21 eV on average and by at most 0.74, nearly always binding too strongly. Other functionals' values weren't checked against measurements. Levels in wide-gap oxides and nitrides are probably less sure, since they move with the share of exact exchange. The large cell moved about 95% of r²SCAN's levels and bindings by 0.09 eV or less, though it tends to move a layered host's further. Searching 61 defects again, with three times the random moves, found a lower state in HSE06 for 5 of them, by 0.2 to 0.5 eV, and at 7 of 183 stable charges.", "definitions": "The two parts are nearest neighbours of their kinds of site, and an interstitial lies beside its partner or on an atom beside it. A binding energy is the separate parts' energy less the pair's, so it's positive where they attract. At a fixed charge the parts share it in the cheapest way that their counted states allow, which may leave a hole (h⁺) or an electron (e⁻) to the crystal. At a given Fermi level each has its own stable charge, and electrons come and go at that level. A neutral defect is the lowest of its neutral state and its charged ones with their carriers given to the crystal, at the band's edge or self-trapped. Each charge has the lowest sites, shape and spin that were found for it, so a level may join states on unlike sites. Levels are thermodynamic. Stable charges, structures and unlabelled values are HSE06's. A level at or just beyond an edge is of a localised state, and may lie inside the real gap, above all where HSE06's is too narrow. Another functional's values are for the same charges, from its own valence band, and may lie outside its own gap. They're left out where no such state was obtained in it, or its lowest isn't counted. A state isn't counted if a carrier has over 30% of its weight spread on the far half of the atoms, so shallow, hydrogen-like levels are missing, and such a donor or acceptor shows as charged across the gap. Nor is one in which the host breaks down at an extreme charge, by joining its anions with more holes than the parts bring or by further atoms leaving their sites, though most that have a milder charge's shape do count, as do most pairs with v_O at +2. Such states weren't searched in full. A state's energy is its cell's less the perfect cell's, with its electrons exchanged at the valence band's top and no reservoir for its atoms. Its nearest atoms are in Å from its middle. An atom's moment is the spin in its share of the cell, which can be a neighbour's dangling bond's. A small v is a vacancy.", "notes_with_values_in_HSE06_unless_they_name_another_method": [], "band_gap_eV": {"HSE06": 1.35, "r2SCAN": 1.03}, "binding_energies": {"at_fixed_charge": [{"reaction": "O_P(+1) + O_P(+1) → O_P–O_P(+2)", "binding_eV": {"HSE06": -0.01, "r2SCAN": -0.2, "r2SCAN_in_the_large_cell": -0.21}}, {"reaction": "O_P(0) + O_P(0) → O_P–O_P(0)", "binding_eV": {"HSE06": 0.9, "r2SCAN": 0.77, "r2SCAN_in_the_large_cell": 0.77}}], "by_fermi_level_in_HSE06": [{"fermi_level": "the valence band's top", "reaction": "O_P(+1) + O_P(+1) → O_P–O_P(+2)", "binding_eV": {"HSE06": -0.01}}, {"fermi_level": "mid-gap", "reaction": "O_P(+1) + O_P(+1) → O_P–O_P(+2)", "binding_eV": {"HSE06": -0.01}}, {"fermi_level": "the conduction band's bottom", "reaction": "O_P(0) + O_P(0) → O_P–O_P(0)", "binding_eV": {"HSE06": 0.9}}], "between_neutral_defects_in_HSE06": {"binding_eV": {"HSE06": 0.9}, "with_their_carriers_in_the_crystal": []}, "further_apart_in_r2SCAN": {"charge": 2, "about": "Some pairings beyond nearest neighbours, on the nearest pair's kinds of site, each relaxed once at its spin, with no search. A negative energy means that it's bound more strongly.", "pairings": [{"sites_apart_Å": 5.91, "energy_above_the_nearest_pair_eV": {"r2SCAN": -0.06}}]}}, "stable_charges_in_HSE06": [2, 0], "charge_transition_levels": [{"transition": "(+2/0)", "above_valence_band_eV": {"HSE06": 0.69, "r2SCAN": 0.39, "r2SCAN_in_the_large_cell": 0.38}, "below_conduction_band_in_HSE06_eV": 0.66}], "levels_of_metastable_charges_between": [{"transition": "(+2/+1)", "above_valence_band_eV": {"HSE06": 0.77, "r2SCAN": 0.37}, "below_conduction_band_in_HSE06_eV": 0.58}, {"transition": "(+1/0)", "above_valence_band_eV": {"HSE06": 0.61, "r2SCAN": 0.4}, "below_conduction_band_in_HSE06_eV": 0.74}], "parts_alone": {"O_P": {"stable_charges_in_HSE06": [1, 0], "charge_transition_levels": [{"transition": "(+1/0)", "above_valence_band_eV": {"HSE06": 1.14, "r2SCAN": 0.87, "r2SCAN_in_the_large_cell": 0.86}, "below_conduction_band_in_HSE06_eV": 0.21}], "levels_at_or_just_beyond_an_edge_in_HSE06": [{"transition": "(0/-1)", "above_valence_band_eV": {"HSE06": 1.43, "r2SCAN": 1.14, "r2SCAN_in_the_large_cell": 1.12}, "below_conduction_band_in_HSE06_eV": -0.08}]}}, "states": [{"method": "HSE06, with r²SCAN's change to the finer mesh in its energy", "charge": 2, "stable_for_fermi_levels_eV": [0.0, 0.69], "net_spin_μB": 0, "structure": "One O lies 0.52 Å from a 4-fold site of P, with 3 In at 2.17 to 2.21 Å. One O lies 0.52 Å from a 4-fold site of P, with 3 In at 2.17 to 2.21 Å. Those two atoms are 3.35 Å apart.", "energy_eV": {"HSE06": 380.298}, "of_which_Kumagai_Oba_correction_eV": 0.221, "nearest_atoms": ["O 0.00 1.18 -1.18", "O 0.00 -1.18 1.18", "In 1.38 0.00 0.00", "In -1.10 0.11 -2.76", "In -1.10 2.76 -0.11", "In -1.10 -0.10 2.76", "In -1.10 -2.76 0.10", "In 2.03 -3.22 3.22", "In 2.04 3.23 -3.23"], "next_state_found": {"method": "HSE06, with r²SCAN's change to the finer mesh in its energy", "higher_by_eV": {"HSE06": 0.08}, "net_spin_μB": 0, "structure": "One O lies on a 4-fold site of P, with 4 In at 2.31 to 2.44 Å. One O lies 0.64 Å from a 4-fold site of P, with 3 In at 2.16 to 2.22 Å. Those two atoms are 3.58 Å apart."}}, {"method": "HSE06, with r²SCAN's change to the finer mesh in its energy", "charge": 1, "stable_for_fermi_levels_eV": null, "net_spin_μB": 1, "structure": "One O lies 0.46 Å from a 4-fold site of P, with 3 In at 2.20 Å. One O lies on a 4-fold site of P, with 4 In at 2.27 to 2.45 Å. Those two atoms are 4.81 Å apart. Its largest moments, in μB, are 0.35 on In.", "energy_eV": {"HSE06": 381.066}, "of_which_Kumagai_Oba_correction_eV": 0.036}, {"method": "HSE06, with r²SCAN's change to the finer mesh in its energy", "charge": 0, "stable_for_fermi_levels_eV": [0.69, 1.35], "net_spin_μB": 0, "structure": "One O lies 0.55 Å from a 4-fold site of P, with 3 In at 2.18 to 2.20 Å. One O lies 0.53 Å from a 4-fold site of P, with 4 In at 2.18 to 2.83 Å. Those two atoms are 5.16 Å apart.", "energy_eV": {"HSE06": 381.676}, "of_which_Kumagai_Oba_correction_eV": 0, "nearest_atoms": ["O 1.82 -1.82 -0.01", "O -1.82 1.82 0.01", "In 2.92 -2.92 1.53", "In -2.93 2.93 1.53", "In 0.20 -2.82 -1.10", "In 2.82 -0.20 -1.10", "In -0.21 2.84 -1.11", "In -2.84 0.21 -1.11", "In -0.01 0.01 1.21"], "next_state_found": {"method": "HSE06, with r²SCAN's change to the finer mesh in its energy", "higher_by_eV": {"HSE06": 0.04}, "net_spin_μB": 0, "structure": "One In lies between the sites, with 1 O at 2.17 Å, 2 P at 2.65 Å and 1 In at 2.83 Å. One O lies 0.61 Å from a 4-fold site of P, with 3 In at 2.17 Å. One O lies 0.86 Å from a 4-fold site of P, with 3 In at 2.13 to 2.17 Å. A 4-fold site of In is empty, 1.28 Å from the In, 3.16 Å from the O and 2.62 Å from the O."}}, {"method": "HSE06, with r²SCAN's change to the finer mesh in its energy", "charge": -1, "stable_for_fermi_levels_eV": null, "net_spin_μB": 1, "structure": "One O lies 0.44 Å from a 4-fold site of P, with 4 In at 2.17 to 2.73 Å. One O lies 0.55 Å from a 4-fold site of P, with 3 In at 2.16 to 2.19 Å. Those two atoms are 5.09 Å apart. No atom near it has a moment of 0.1 μB.", "energy_eV": {"HSE06": 383.455}, "of_which_Kumagai_Oba_correction_eV": 0.126}], "search": {"charges_tried": [-2, -1, 0, 1, 2, 3, 4], "r2SCAN_relaxations_in_the_small_cell": 317, "r2SCAN_relaxations_in_the_main_cell": 46, "HSE06_relaxations": 13}, "host_crystal": {"lattice": "relaxed in r²SCAN", "primitive_cell_Å": ["2.9536 -2.9536 0.0000", "-2.9536 0.0000 -2.9536", "2.9536 2.9536 0.0000"], "atoms_Å": ["In 0.0000 0.0000 0.0000", "P 1.4768 -1.4768 -1.4768"], "static_permittivity_in_r2SCAN_xx_yy_zz": [12.7, 12.7, 12.7], "supercells": {"small": {"atoms": 64, "nearest_image_Å": 11.8}, "main": {"atoms": 216, "nearest_image_Å": 17.7, "matrix": [[-3, -6, -3], [-3, 0, 3], [-3, 0, -3]], "k_point": [0.23, -0.23, -0.25]}, "large": {"atoms": 512, "nearest_image_Å": 23.6}}}, "run_times": ["search of many r²SCAN relaxations, four at a time, in the small cell, 9 runs (64 atoms): 1,058 to 1,928 s each on 16 vCPUs (AMD EPYC, Intel Xeon).", "r²SCAN relaxation, in the main cell, 48 runs: 4 to 16 s each on one H100.", "HSE06 band edges, in the primitive cell (2 atoms): 10 s on 32 vCPUs (AMD EPYC).", "r²SCAN band edges, in the primitive cell, 2 runs (2 atoms): 5 to 24 s each on 32 vCPUs (AMD EPYC).", "HSE06 relaxation, in the main cell, 14 runs: 12 to 48 s each on one H100.", "r²SCAN single point, in the main cell on 2×2×2 k-points, 30 runs: 8 to 16 s each on one H100.", "r²SCAN single point, in the main cell, 9 runs: 4 to 6 s each on one H100.", "r²SCAN relaxation, in the large cell, 3 runs: 12 to 16 s each on one H100."]}